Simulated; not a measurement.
{"formula": "Na2TlFeF6", "space_group": "R3", "property": "orbital make-up of the electronic states", "method": {"name": "r²SCAN+U (U = 2.5 eV on Fe), with Löwdin's projections of the states", "program": "our DFT code", "known_error": "In our tests on eleven compounds of Cr to Ni, VASP's U, which acts on other orbitals than our DFT code's, gave the d states 1 to 9 points more of the valence edge, in one made the lowest empty state another band's, and moved the d states' centre up by up to 0.4 eV and the anion's p down by up to 0.6 in the five where those were compared, while another choice of orbitals often changes a share by 10 to 60% of itself."}, "notes": ["Our DFT code projects the states on free atoms' orbitals, made orthogonal by Löwdin's method, and our own script averages over energy, so counts and shares are approximate.", "A shell's centre is the mean energy of the middle 80% of its filled states, over all its element's atoms, and its marks are the means around their 10% and 90% points. Its count includes its share of the bonds, so a formally empty shell has one too.", "What a shell has below the lowest energy that is counted, as in the 2s bands of N, O and F, is left out, so its count can be short.", "Energies are from the valence-band top, and states are counted down to −12 eV, or −17 for Tl 6s. A shell may have gaps between its marks, so its centre is a mean and needn't be a level. Weight in a distant band can pull a mark far out, and the centre too.", "The U lowers the filled states of the shell that it acts on and raises the empty ones, so these figures depend on its size.", "The shares of the highest filled and the lowest empty state are means over any states that are degenerate with them. Those within 0.3 eV can differ, since a flatter band nearby can outweigh that state.", "The rest of the states lies in shells that aren't named, such as most elements' outer s, or in no orbital, as between the atoms. Most metals' empty p shells aren't projected on, so their neighbours' counts and shares take in part of that weight.", "These states are calculated without spin–orbit coupling, which would split Tl 6p.", "The remaining notes are on the crystal's structure and ground state.", "In our tests on five chlorides and bromides, the gap in r²SCAN with a U was up to 1.5 eV too narrow. We have tested no fluoride, whose gap may be several eV too narrow.", "r²SCAN+U can choose the wrong magnetic order, or give one to a crystal that really has none."], "caution": "The crystal's structure or ground state is in some doubt; see the notes after the results.", "structure": {"cell": {"a": 5.758, "c": 15.728}, "sites": [["Na", "3a", 0, 0, 0], ["Na", "3a", 0, 0, 0.4776], ["Tl", "3a", 0, 0, 0.2115], ["Fe", "3a", 0, 0, 0.6776], ["F", "9b", 0.0438, 0.5994, 0.2638], ["F", "9b", 0.0521, 0.3684, 0.4063]], "relaxed_in": "r²SCAN+U (U = 2.5 eV on Fe)", "starting_structure": "a calculated one from the Alexandria database"}, "values": {"filled_shells": {"Tl 6s": {"electrons_per_atom": 1.9, "centre_eV": -1.9, "lower_mark_eV": -4.5, "upper_mark_eV": -0.1}, "Tl 6p": {"electrons_per_atom": 0.4, "centre_eV": -2.86, "lower_mark_eV": -4.1, "upper_mark_eV": -1.6}, "Fe 3d": {"electrons_per_atom": 5.5, "centre_eV": -5.68, "lower_mark_eV": -6.7, "upper_mark_eV": -1.9}, "F 2p": {"electrons_per_atom": 5.7, "centre_eV": -2.69, "lower_mark_eV": -4.2, "upper_mark_eV": -1.6}}, "shares_within_0.3_eV_of_the_valence_band_top_percent": {"F 2p": 47, "Tl 6s": 47, "Fe 3d": 4, "Tl 6p": 1, "the rest": 2}, "shares_within_0.3_eV_of_the_conduction_band_bottom_percent": {"Fe 3d": 92, "F 2p": 7}, "shares_of_the_highest_filled_state_percent": {"F 2p": 49, "Tl 6s": 45, "Fe 3d": 4, "the rest": 2}, "shares_of_the_lowest_empty_state_percent": {"Fe 3d": 92, "F 2p": 7, "Tl 6p": 1, "the rest": 1}}, "ground_state": {"method": "r²SCAN+U", "program": "our DFT code", "energy_above_hull_meV_per_atom": 55, "magnetic_order": "antiferromagnetic", "kind_of_order_is_decided_in_this_method": false}, "notes_on_the_results": {"notes": ["The remaining notes are on the crystal's structure and ground state.", "The magnetic order is undecided, since the lowest states are too close to rank with confidence.", "The gap depends on the order: in r²SCAN+U and on the same k-points, another state, with a net moment of 5.0 μB per formula unit, has a gap that is 0.14 eV narrower."]}, "run_times": {"this_property": ["Our DFT code, r²SCAN+U single point with density of states (20 atoms, 75 k-points, 726-point k-mesh for the density of states, spin-polarised): 8.5 min on 16 vCPUs (Intel Xeon)."]}}